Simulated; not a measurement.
{"formula": "Cu3Fe2(SeO3)6", "space_group": "P2_1/c", "property": "altermagnetism and spin splitting", "method": {"name": "r²SCAN+U (U = 3 eV on Cu and 2.5 eV on Fe)", "program": "dft", "known_error": "Its classing of a given order agreed with a second analysis for all 137 antiferromagnets in our tests, so it is as sure as the calculated order and structure."}, "notes": ["These values belong to the calculated collinear order, which may well not be the real one, and another order would have others.", "In the calculated order, spins are opposed in all of the Cu2–Cu2 pairs at 3.06 Å and in none of the Cu1–Cu2 pairs at 3.29 Å. An element's sites are numbered as they come in the structure. The real crystal's pattern can be another.", "The remaining notes are on the crystal's structure and ground state.", "A real form can lie above another if it is made at high pressure or temperature. DFT can also misrank two forms, as r²SCAN puts rutile above anatase, and hcp Co above bcc.", "In our tests on ten oxides and oxychlorides of divalent Cu, the gap in r²SCAN with a U missed measured ones by 0.4 eV on average, and was from 1.0 too narrow to 0.4 too wide.", "r²SCAN+U can choose the wrong magnetic order, or give one to a crystal that really has none.", "Where Cu is beyond divalent, the gap and the moments can be false: r²SCAN with a U gave both to LaCuO₃, whose films are paramagnetic metals (Wang et al., arXiv:2504.07369, 2025)."], "caution": "The crystal's structure or ground state is in some doubt; see the notes after the results.", "values": {"is_altermagnet": false, "largest_spin_moment_within_a_sphere_μB": 4.0, "best_other_order_less_best_altermagnet_meV_per_magnetic_atom": -3.1}, "structure": {"cell": {"a": 5.409, "b": 18.953, "c": 9.147, "beta": 123.76}, "sites": [["Cu", "2a", 0, 0, 0], ["Cu", "4e", 0.2906, 0.0094, 0.6803], ["Fe", "4e", 0.2699, 0.1567, 0.2404], ["Se", "4e", 0.039, 0.7212, 0.0604], ["Se", "4e", 0.2392, 0.5966, 0.8593], ["Se", "4e", 0.4277, 0.6163, 0.4741], ["O", "4e", 0.0157, 0.7141, 0.2391], ["O", "4e", 0.07, 0.1934, 0.9936], ["O", "4e", 0.0781, 0.578, 0.3873], ["O", "4e", 0.1282, 0.5386, 0.9569], ["O", "4e", 0.2982, 0.5392, 0.7355], ["O", "4e", 0.3288, 0.0562, 0.8783], ["O", "4e", 0.4057, 0.1093, 0.4712], ["O", "4e", 0.4141, 0.7299, 0.1612], ["O", "4e", 0.4778, 0.5933, 0.3093]], "relaxed_in": "r²SCAN+U (U = 3 eV on Cu and 2.5 eV on Fe)", "starting_structure": "a measured one from the Crystallography Open Database"}, "ground_state": {"method": "r²SCAN+U", "program": "dft", "energy_above_hull_meV_per_atom": 6, "magnetic_order": "antiferromagnetic"}, "notes_on_the_results": {"notes": ["It isn't an altermagnet, since a translation takes one spin's atoms to the other's, which makes the two spins' bands the same at every k-point. Of the orders that were searched, the best altermagnet lies 3.1 meV per Cu or Fe atom higher. That compares the best order of each sort on the structure and k-points of the search's rougher runs, and so leaves out what each gains by relaxing.", "The remaining notes are on the crystal's structure and ground state.", "The crystal lies 6 meV per atom above another structure of this formula, a measured one (COD 1558109) in space group P2_1/c too but with its atoms arranged differently."]}}